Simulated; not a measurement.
{"formula": "ZrTiSn", "space_group": "P4/nmm", "property": "optical response and colour of a metal", "method": {"name": "r²SCAN", "program": "dft", "known_error": "In our tests on 21 metals, its reflectance near 633 nm missed the measured one by 4 percentage points in the median, but by 19 to 28 in copper, TiN and AuAl₂, and in an earlier test by 38 in VN."}, "notes": ["The spectrum is that of independent particles, without local fields or spin–orbit coupling. The free electrons' damping isn't calculated, but taken as 0.1 eV. The transitions between bands are smeared by 0.1 eV, and their lifetimes, which would smooth peaks and dips, are left out.", "A reflectance is a flat surface's at normal incidence, and the colour is that of its mirror reflection in daylight. They and ε are means over polarisations. The film is free-standing and has that mean ε, and the sunlight is AM1.5G. The sphere is far smaller than the wavelength, and a value for a range is a mean over photon energy. The dip is the lowest clear local minimum from 390 to 750 nm, and its place is only rough.", "These are the figures of the magnetic order that is given, and can change much with that order. The plasma energy and colour can be far off if the moments are false.", "The lowest plasmon is taken as the first energy at which ε₁ rises through zero with an ε₂ under 2, or under 5 if that zero is sharp. The strongest peak of energy loss can lie far higher. Over 8 eV ε₁ often grazes zero, so the plasmon can be many eV wide, and another zero could have counted. Its energy hasn't been tested against measurement.", "The remaining notes are on the crystal's structure and ground state.", "r²SCAN can give a metal moments that are too large, or that the real one lacks, and can choose the wrong order."], "caution": "The crystal's structure or ground state is in some doubt; see the notes after the results.", "values": {"unscreened_plasma_energy_of_free_electrons_eV": 3.21, "least_unscreened_plasma_energy_over_polarisations_eV": 2.22, "polarisation_of_plasmon_and_onset": "across c", "lowest_plasmon_eV": 15.83, "interband_onset_eV": null, "reflectance_percent": {"450 nm": 53, "550 nm": 51, "633 nm": 52, "650 nm": 51}, "permittivity_at_633_nm": {"ε1": 3.8, "ε2": 20}, "dip_in_reflectance": {"wavelength_nm": 500, "reflectance_percent": 48}, "interband_ε2": {"0.5 eV": 25, "0.75 eV": 27, "1 eV": 29, "1.25 eV": 27, "1.5 eV": 24, "2 eV": 20, "3 eV": 13, "5 eV": 8.0}, "colour_CIELAB": {"L*": 76, "a*": 2, "b*": -1, "C*": 3}, "sunlight_absorbed_by_an_opaque_piece_percent": 47, "daylight_through_a_10_nm_film_percent": 24, "width_of_hyperbolic_range_eV": 0.0, "absorption_of_a_small_sphere_in_water_um2_per_um3": {"400 to 700 nm": 15, "700 to 1350 nm": 5.1}, "mean_interband_ε2_from_800_to_2500_nm": 27}, "structure": {"origin_choice": 2, "cell": {"a": 4.033, "c": 7.787}, "sites": [["Zr", "2c", 0.25, 0.25, 0.358], ["Ti", "2a", 0.75, 0.25, 0], ["Sn", "2c", 0.25, 0.25, 0.7383]], "relaxed_in": "r²SCAN", "starting_structure": "a calculated one from the Alexandria database"}, "ground_state": {"method": "r²SCAN", "program": "dft", "energy_above_hull_meV_per_atom": 0, "magnetic_order": "ferromagnetic", "kind_of_order_is_decided_in_this_method": false}, "notes_on_the_results": {"notes": ["The free electrons' plasma energy is 3.21 eV (3.6 across c and 2.2 along c). The plasmon is given for light polarised across c, where the crystal conducts best. That polarisation's ε₁ first rises through zero at 0.67 eV, but with an ε₂ of 32 that is too damped to count as a plasmon. The lowest zero that is sharp, or has little loss, is the plasmon at 15.83 eV.", "Up to 8 eV, the mean ε₂ of the transitions between bands has a local peak of 11 at 6.3 eV. For light polarised across c, the ε₂ of the transitions between bands is already over 1 at 0.3 eV, the lowest energy that is looked at, so no onset is given. A clear window, in which it stays under 1 just above the plasmon, is looked for only where the plasmon lies under 5 eV.", "At 633 nm, by axis, ε is 6.3 + 20i across c and −1.2 + 20i along c. Depending on the polarisation, it reflects 50% across c and 55% along c, a contrast of 5 points.", "Between 0.5 and 5 eV, a small sphere of it in water absorbs with its most prominent peak at 3.68 eV, where its cross-section for each volume is 45 μm² per μm³ and ε is −1.6 + 6.1i for the polarisation that absorbs most. The sphere's plasmon needs ε₁ near −3.5 and a small ε₂.", "From 1.59 eV to 2.38 eV, ε₁ is negative for one polarisation and positive for another, and that is the widest of several such stretches. But to count as hyperbolic it has to be larger in size than ε₂ in both, and no such range is 0.05 eV wide. Within that stretch it comes nearest at 2.16 eV, where ε is 4.4 + 20i across c and −1.8 + 16i along c.", "The remaining notes are on the crystal's structure and ground state.", "Learned potentials relaxed some other structures of this formula and put them higher, and DFT didn't calculate them, so one may still be lower.", "The magnetic order is undecided, since the lowest states are too close to rank with confidence.", "A non-collinear magnetic order, of which none was calculated, is likely to be lower."]}, "run_times": {"this_property": ["r²SCAN single point with independent-particle optics (6 atoms, 864 k-points, 97 bands, k·p interpolation between the k-points, spin-polarised): 3.2 min on 4 vCPUs (Intel Xeon)."]}}